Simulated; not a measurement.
{"fragment": "CCHCHCCHC", "formula": "C6H3", "face": "C49-TiSi₂(021)", "about": "Part of a network of reactions for the thermal atomic layer deposition of TiSi2 on itself. The slab was cut from the crystal at rev-vdW-DF2's lattice (a = 3.537, b = 13.585, c = 3.572 Å), and is 8.6 Å thick, with its lowest 56% of atoms held and Si outermost. In rev-vdW-DF2 it had the lowest surface energy, by only 0.1%, of 34 endings of 9 low-index faces that aren't polar, each in its smallest cell, at chemical potentials midway between those of the film's equilibria with its two neighbouring solids. In rev-vdW-DF2's tests of this slab with Cl, CO and an adatom, a finer k-mesh than the energies' moved an energy of adsorption by up to 0.010 eV (0.7%), a wider cell (where the site was the same) by 0.01 eV (0.8%), and more held layers by 0.04 eV (3.3%), where the percentages are of those energies' mean size. By rev-vdW-DF2's static energies this ending would take up more Si even at the film's Si-poor limit, so a lone fragment here binds to a face that would probably be partly covered. The solid TiSi2 of a cycle's reactions is the usual form, against which this one's static energy is -0.015 eV an atom in rev-vdW-DF2. The film is taken to be this form of the crystal, though it may grow in another, or be amorphous.", "method": "Plane-wave PAW DFT. rev-vdW-DF2 made the structures and vibrations, from starts that learned potentials proposed, and r²SCAN+rVV10, optB88-vdW and RPBE are single points on those structures. optB88-vdW is close kin to rev-vdW-DF2, so their agreement shows little, and RPBE has no dispersion, so it binds large fragments too weakly. A star marks what is adsorbed. Each fragment is alone in its cell on a clean face, where a film that grows is crowded and rough. Energies are electronic, with no zero-point energy unless they say so. The slab is Ti30Si60, with its lowest 50 atoms held, in a cell of 1.36 nm² by 25 Å, with a dipole correction. Its k-mesh is 2×2 shifted for structures and 3×3 for energies, which are extrapolated from a Gaussian smearing of 0.2 eV. Each energy had a search for lower electronic states. rev-vdW-DF2's also tested for a magnet, and the other methods have spin only where it found one. Free molecules and solids were relaxed in rev-vdW-DF2 too, in cells and meshes of their own, and each method has one cutoff for them and the slab. Atoms count as bonded within 1.22 times the sum of their covalent radii plus 0.1 Å, and hollows of different stacking aren't told apart. Wavenumbers are with the slab held still, so by the reduced mass the stretch of a bond to one of its atoms is too low, by up to about half where that atom is much the lighter.", "search": "The learned potential PET-MAD relaxed 112 starts, which were made by docking it at random sites. It then tried 96 changes to the lowest. Another learned potential relaxed 144 more starts. DFT relaxed 3 of the proposed structures.", "known_errors": ["Against 9 binding energies of H, O and small molecules on Ru, Rh and Ir, derived from measurements, the mean absolute error was 0.33 eV (29% of the mean size) in rev-vdW-DF2, 0.49 (43%) in r²SCAN+rVV10, 0.33 (29%) in optB88-vdW and 0.29 (25%) in RPBE. In rev-vdW-DF2, all of them were too strong. RPBE's error is mostly that of NH₃ and two alkanes, which it binds too weakly or not at all. In rev-vdW-DF2, 7 differences between them of over 0.2 eV (0.61 on average) were 25% off, and 100% had the right sign. So rev-vdW-DF2 missed our pass mark (0.2 eV and 25%, with differences under 50% off and 85% right in sign). Trends between faces are barely tested. No measured case had a halogen, a precursor or a large ligand, or was on Mo or a compound.", "A random 75 early fragments were searched again, about three times as hard and from another seed. In rev-vdW-DF2 that found a state over 0.1 eV lower (3% of a mean formation energy) in 6 of them, by at most 0.8 eV. The larger ones among them had had about 50 to 65 starts on PET-MAD, where later ones have 112."], "first_starts_that_became_something_else_on_PET-MAD": {"cyclo[CCCHCCHCH]*": 3, "cyclo[C(CHCHC)CCH]*": 2, "CHCCHCCHC*": 2, "[C]1[CH][C]2[C][CH]2[CH]1*": 1, "others": 5}, "formation_energy_eV": {"reaction": "6 CH4(g) → CCHCHCCHC* + 10.5 H2(g)", "rev-vdW-DF2": 6.98, "r²SCAN+rVV10": 7.88, "optB88-vdW": 6.93, "RPBE": 8.9, "range": "1.97 eV, 26% of their mean size (0.95 eV without RPBE)", "signs": "agree"}, "in_rev-vdW-DF2": {"bonded": "C to 1 Si and 2 Ti; C to 1 Ti; C to 1 Si and 1 Ti; C to 2 Si and 1 Ti", "bonds_to_the_slab_Å": {"C1–Si(s)": [1.84], "C1–Ti(s)": [2.19, 2.2], "C2–Ti(s)": [2.47], "C4–Si(s)": [1.87], "C4–Ti(s)": [2.67], "C9–Si(s)": [1.86, 1.9], "C9–Ti(s)": [2.29]}, "own_bonds_Å": {"C1–C2": 1.41, "C2–H3": 1.1, "C2–C4": 1.4, "C4–C5": 1.43, "C5–H6": 1.09, "C5–C7": 1.38, "C7–H8": 1.09, "C7–C9": 1.46}, "bader_charge_e": -3.7, "bader_charges_e": {"C1": -1.27, "C2": -0.06, "H3": 0.03, "C4": -0.76, "C5": -0.02, "H6": 0.04, "C7": -0.02, "H8": 0.04, "C9": -1.67}, "work_function_eV": {"clean": 4.95, "with_it": 4.6}, "d_band_centre_of_the_bonded_atoms_when_clean_eV": 1.01, "largest_move_of_a_slab_atom_Å": 0.35, "wavenumbers_cm-1": "90 195 234 257 309 344 385 410 467 530 625 666 736 804 863 892 1029 1115 1136 1217 1260 1342 1409 1444 2940 3038 3060", "poses_and_their_eV_above_it_on_the_structures_mesh": [["C to 1 Si and 2 Ti; C to 1 Ti; C to 1 Si and 1 Ti; C to 2 Si and 1 Ti", 0.0], ["C to 1 Si and 2 Ti; C to 1 Ti (×2); C to 1 Si and 1 Ti; C to 2 Si and 2 Ti", 0.08]], "structure_Å": "C1 0.00 0.00 0.44; C2 -1.08 0.14 1.34; H3 -0.94 0.70 2.27; C4 -2.36 -0.39 1.10; C5 -3.39 -0.54 2.09; H6 -3.29 -0.10 3.09; C7 -4.41 -1.41 1.77; H8 -5.16 -1.68 2.52; C9 -4.49 -2.00 0.44; Ti(s) -1.38 0.98 -0.97; Ti(s) 1.10 -1.25 -0.98; Si(s) 1.27 1.29 0.10; Si(s) -3.07 -1.12 -0.46; Ti(s) -5.73 -1.16 -1.28; Si(s) -5.50 -3.52 0.08"}, "run_times": ["a search for a fragment's poses with the learned potential PET-MAD (99 atoms): 863 s on 16 vCPUs (Intel Xeon).", "relaxations with a learned potential, and not DFT (99 atoms): 19 s on one shared H100.", "rev-vdW-DF2 relaxation of a slab, 4 runs (90 to 99 atoms): 52 to 306 s each on 16 vCPUs (AMD EPYC, Intel Xeon).", "rev-vdW-DF2 single point on a slab, with a search for lower electronic states, 4 runs (90 to 99 atoms): 31 to 606 s each on 16 vCPUs (AMD EPYC, Intel Xeon).", "r²SCAN+rVV10 single point on a slab, with a search for lower electronic states, 2 runs (90 to 99 atoms): 119 to 169 s each on 16 vCPUs (AMD EPYC).", "optB88-vdW single point on a slab, with a search for lower electronic states, 2 runs (90 to 99 atoms): 33 to 60 s each on 16 vCPUs (AMD EPYC).", "RPBE single point on a slab, with a search for lower electronic states, 2 runs (90 to 99 atoms): 44 to 54 s each on 16 vCPUs (AMD EPYC, Intel Xeon).", "rev-vdW-DF2 force constants of an adsorbate by finite differences in the DFT code, 2 runs (99 atoms): 402 to 677 s each on 16 vCPUs (AMD EPYC, Intel Xeon)."]}